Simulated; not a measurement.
{"formula": "La3Se4", "space_group": "I-43d", "property": "sound speeds, the Debye temperature, and rough estimates of the thermal conductivity", "method": {"name": "Christoffel's equation for sound, starting from the crystal as relaxed in vdW-DF2", "program": "VASP 6.6.1", "run_in": "vdW-DF2", "by_quantity": ["Debye temperature, longitudinal speed of sound, transverse speed of sound: vdW-DF2, from the elastic constants"], "in_general": "The elastic constants, from strained cells in the ground state's own method, give the speeds and the Debye temperature. Cahill's model gives the conductivity of a glass, and Slack's formula a rough one for the crystal, with no scattering calculated and the anharmonicity guessed from Poisson's ratio. In our test on 51 measured crystals, with r²SCAN's elastic constants, Slack's was typically off by a factor of 2.6, either way. The ground state's own program gives the stresses. Our own scripts fit the elastic constants to them, and apply the published formulas."}, "caution": "Some of these results are doubtful; see the notes after them.", "values": {"longitudinal_sound_speed_of_a_polycrystal_in_km/s": 3.44, "shear_sound_speed_of_a_polycrystal_in_km/s": 1.45, "Debye_mean_of_the_sound_speeds_in_km/s": 1.63, "highest_sound_speed_in_any_direction_in_km/s": 3.47, "lowest_sound_speed_in_any_direction_in_km/s": 1.36, "acoustic_impedance_of_a_polycrystal_in_MRayl": 20.2, "Debye_temperature_from_the_elastic_constants_in_K": 157, "least_lattice_thermal_conductivity_at_300_K_by_Cahill's_model_in_W/(m_K)": 0.36, "lattice_thermal_conductivity_at_300_K_by_Slack's_formula_in_W/(m_K)": null}, "structure": {"cell": {"a": 9.397}, "sites": [["La", "12a", 0.375, 0, 0.25], ["Se", "16c", 0.0719, 0.0719, 0.0719]], "relaxed_in": "vdW-DF2", "starting_structure": "a measured one from the Crystallography Open Database"}, "notes_on_the_results": {"notes": ["Sound, from the elastic constants by VASP's vdW-DF2: in a polycrystal 3.44 km/s lengthwise and 1.45 in shear, from a bulk modulus of 52.9 GPa, a shear modulus of 12.3 GPa and a density of 5.86 g/cm³. Its acoustic impedance is 20.2 MRayl.", "The three waves' speeds in km/s are 3.39, 1.51 and 1.51 along a. Over all directions they range from 1.36 to 3.47.", "Debye temperature: 157 K, from a mean speed of 1.63 km/s, which is over the single crystal's directions and weights the slowest waves most.", "Cahill's model gives 0.36 W/(m K) at 300 K for the conductivity that its lattice would have as a glass, which is roughly the least that it could have.", "In vdW-DF2 it is a metal, whose electrons carry and scatter heat, so Slack's estimate is left out.", "A strain moves atoms by up to 0.13 Å, so a constant may depend on the strain's size."]}, "run_times": {"this_calculation": ["The learned potential PET-OMat, finite-difference Hessian to precondition DFT's relaxation, 3 runs (14 atoms): 7 to 8 s each on 4 vCPUs (Intel Xeon), summing to 23 s.", "VASP, vdW-DF2 relaxation in a fixed cell for the elastic constants, 3 runs (14 atoms, 7×7×7 k-mesh): from 6.2 min (3 steps) to 68 min (9 steps) on 16 vCPUs (Intel Xeon), summing to 1.8 h.", "VASP, vdW-DF2 single point for the elastic constants (14 atoms, 7×7×7 k-mesh): 4.0 min on 16 vCPUs (AMD EPYC).", "Together these used 30 vCPU-hours."]}}